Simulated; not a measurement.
{"formula": "Sr2PtIn6", "space_group": "P-3m1", "property": "electric field gradients and quadrupole couplings", "method": {"name": "r²SCAN", "program": "dft", "known_error": "These runs use's own PAW data, which differ from the ground state's."}, "notes": ["The gradients are for atoms at rest. Vzz is the tensor's principal value of largest size. A coupling is the size of eQVzz/h, for the isotope's tabulated quadrupole moment Q (Stone, IAEA, INDC(NDS)-0833, 2021).", "Spin–orbit coupling is left out, which can move the gradients at and beside Pt and In. In our tests it moved some heavy elements' by next to nothing, and Bi's in Bi₂Se₃ by over half.", "We haven't compared a gradient at Pt with measurement, so the known error doesn't cover it."], "caution": "Some of these results are doubtful; see the notes after them.", "structure": {"cell": {"a": 6.587, "c": 6.276}, "sites": [["Sr", "2d", "1/3", "2/3", 0.1617], ["Pt", "1a", 0, 0, 0], ["In", "6i", 0.1715, 0.8285, 0.6873]], "relaxed_in": "r²SCAN", "starting_structure": "a calculated one from the Alexandria database"}, "values": {"sites": {"Sr": {"Vzz_1e21_V_per_m2": 1.79, "asymmetry": 0.0, "isotope": "87Sr", "quadrupole_coupling_size_MHz": 13.2, "highest_NQR_line_MHz": 2.2}, "Pt": {"Vzz_1e21_V_per_m2": -2.85, "asymmetry": 0.0, "Vzz_axis": "along c"}, "In": {"Vzz_1e21_V_per_m2": -7.63, "asymmetry": 0.29, "isotope": "115In", "quadrupole_coupling_size_MHz": 142, "highest_NQR_line_MHz": 23.6}}}, "ground_state": {"method": "r²SCAN", "program": "dft", "energy_above_hull_meV_per_atom": 90, "magnetic_order": "none"}, "notes_on_the_results": {"notes": ["At Pt, a coarser mesh of k-points changes the gradient by 9%.", "By Löwdin's projections in the DFT code, Pt's d orbitals hold 9.08 electrons, and dxy + dx²−y² − (dxz + dyz)/2 − dz² is +0.05, with z along the axis of Vzz. These counts move charge from anions to cations, so they compare only between sites with like neighbours, and to about 0.03 electron. A positive imbalance makes Vzz more positive, but uneven p orbitals, which aren't counted, often outweigh it.", "The gradient at Pt is what is left of large parts that cancel.", "At Sr and In, a coarser mesh of k-points may change the gradient by up to a quarter, or by 0.04 × 10²¹ V/m² where it is small."]}, "run_times": {"this_property": ["r²SCAN single point with electric field gradients (9 atoms, 13×13×13 k-mesh): 1.7 min on 4 vCPUs (Intel Xeon).", "r²SCAN single point with electric field gradients on a coarser k-mesh as a check (9 atoms, 900 k-points): 70 s on 4 vCPUs (Intel Xeon).", "r²SCAN single point (9 atoms, 486 k-points): 33 s on 4 vCPUs (Intel Xeon).", "Together these used 14 vCPU-minutes."]}}